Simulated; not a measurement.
{"film": "amorphous InGaZnO₄ of low density (5.24 g/cm³)", "defect": "one added H", "method": "Plane-wave PAW DFT in VASP 6.6.1, with the potentials In_d, Ga_d_GW, Zn, O and H, at 450 eV, in a periodic amorphous cell of about 72 metal atoms, made self-consistent at the one k-point (¼, ¼, ¼). Each run begins with a rough one in PBEsol, which in a charged cell gives a BRMIX warning, as it starts from neutral atoms. Every run is a single point at a structure that r²SCAN relaxed in our DFT code, in a cell that a learned potential had quenched. A defect's structure is a minimum from a search about one site. It needn't be the lowest there, nor its charge the stable one. The cell has one defect for about 100 O, and a uniform background cancels any charge. Its O are matched to the perfect film's by the least movement, which also names any vacant site, and a distance from the defect is from the nearest of that site and its H. The O K edge is the absorption of X-rays by one O's 1s electron, in the dipole approximation, as the mean of three polarisations. The cell is made self-consistent, without spin, with a whole 1s electron or half of one taken from that O and from the cell, in the meta-GGA r²SCAN or LAK. With that density held, the empty levels are found at four special k-points. A line's energy is its level, plus the cost in total energy of the whole hole in the same functional, plus one constant for each method, which puts crystalline ZnO's highest peak at 537.6 eV, the median of seven published spectra, which span 1.1 eV. Lines are Gaussians, 1 eV wide at half height, and there are no vibrations or excitations of a second electron. Everything is for 528 to 548 eV. The edge is where the cross-section first reaches 0.25 Mb, the mean energy is weighted by it, and a peak is a maximum that stands out by 3% of the highest. An initial-state shift is the depth of r²SCAN's 1s level with no hole, less the mean in the perfect cell. For that, the levels of the half of the atoms that lie furthest from the defect are aligned with the perfect cell's. The O is the hydroxyl's, or at a vacancy the one within 4 Å whose level the vacancy changes most, up or down. It's compared with the O at the same site of the perfect film. A film's spectrum would be the mean over all its O. The initial-state shifts aren't corrected for the charged defect's periodic images or background. In, Ga and Zn count as bonded to O within 2.65, 2.35 and 2.5 Å, and to H within 2.45, 2.2 and 2.25, and H to O within 1.3.", "film's_making": "The film is modelled by 8 cubic, periodic and stoichiometric cells of 168 atoms, with no surface and no hydrogen of their own. A learned potential cooled each from a melt, at 10 K/ps from 1,900 to 700 K, in a swollen box that it then released, which left it less dense, with wider voids. r²SCAN relaxed the cells to zero pressure, though a cube keeps a shear stress of about 1 GPa, and aged them: it put a vacancy (neutral, and +2) or a proton at each O, or a hydride beside each metal atom, relaxed, undid that and relaxed again, and kept any form that was over 0.04 eV lower with no O–O or metal–metal bond. A wider search can still find lower ones. A sputtered or ALD film isn't made so, and its structure may differ.", "known_errors": "At three sites in r²SCAN with a whole hole, a 3×3×3 mesh in place of the four k-points changed the cross-section by 1% on average, and moved the edge and peaks by at most 0.1 eV, though a faint peak can come or go. No larger cell was tried, and no second code has repeated a spectrum.", "lab_check": "Six measured peaks of crystalline β-Ga₂O₃, In₂O₃ and Mg(OH)₂ were compared with our nearest ones. On the scale that we had fixed beforehand, from the highest peaks of ZnO and MgO, r²SCAN's with a whole hole were 1.0 eV off on average, or 30% of the peaks' spacing, which misses our bar of 15%. That matched different peaks of MgO, so after seeing the spectra we set the scale here on ZnO alone. On it the miss is 0.5 eV (15%) with a whole hole in either functional, which is no fresh test. Half a hole does as well on the oxides, but gives no separate first peak in the hydroxide. The heights weren't checked, and we found no measured spectrum of a film like these or of a defect.", "series": "O K edges: added H atoms in amorphous InGaZnO₄ of low density (5.24 g/cm³)", "cell": {"name": "cell 2, site 101", "atoms_with_no_defect": "In24 Ga24 Zn24 O96", "side_Å": 13.11, "film's_density_g/cm³": 5.24}, "charge": "+1", "hydrogen_is": "a hydroxyl", "atoms_within_4_Å_of_the_defect_or_described_below,_by_their_numbers_in_this_cell,_xyz_in_Å": "H 168: 0.00 0.00 0.00; O 134: 0.92 0.23 -0.24; O 160: -1.63 -0.09 0.40; Ga 25: -2.02 -0.38 -1.38; Ga 39: 1.85 1.43 1.10; Zn 51: -1.51 1.64 1.35; In 13: 1.24 1.18 -2.04; O 108: -0.37 -2.57 0.91; O 101: -0.76 0.07 -2.72; O 105: 0.28 2.03 2.03; Ga 26: -1.98 -1.69 1.33; O 124: 2.31 -0.18 1.92; In 15: 1.34 -1.94 1.97; O 137: 2.32 2.35 -0.51; O 103: -1.89 2.81 -0.14; O 96: -2.15 -2.22 -1.61; O 89: -0.02 2.75 -2.57; O 114: 0.49 -2.71 -2.63; In 6: -0.55 -3.65 -1.04; O 126: -2.37 -0.85 2.93", "O": "atom 134", "is": "a hydroxyl's O", "neighbours_(and_how_many_O_each_metal_has)": "Ga at 2.02 Å (5 O), In at 2.06 Å (5 O); H at 0.981 Å", "from_the_defect_Å": 0.98, "in_the_perfect_film": "Ga at 1.96 Å (5 O), Zn at 2.00 Å (4 O), In at 2.03 Å (5 O)", "moved_from_there_Å": 0.43, "initial-state_shift_in_r²SCAN_eV": 0.29, "of_which_the_change_from_the_perfect_film_eV": 1.09, "absorption_in_the_perfect_film": {"cross-section_in_Mb_at_every_0.5_eV_from_528_eV": {"r²SCAN, whole hole": "0.00 0.00 0.00 0.01 0.08 0.20 0.34 0.43 0.49 0.58 0.65 0.63 0.67 0.68 0.61 0.53 0.43 0.42 0.50 0.60 0.68 0.76 0.76 0.75 0.83 0.81 0.72 0.67 0.62 0.56 0.50 0.48 0.45 0.40 0.35 0.30 0.28 0.30 0.32 0.33 0.34", "r²SCAN, half a hole": "0.00 0.00 0.01 0.03 0.10 0.21 0.36 0.50 0.59 0.65 0.66 0.66 0.69 0.71 0.67 0.56 0.50 0.55 0.59 0.63 0.67 0.70 0.74 0.90 0.99 0.91 0.90 0.92 0.85 0.73 0.66 0.63 0.58 0.51 0.41 0.35 0.36 0.37 0.37 0.38 0.39", "LAK, whole hole": "0.00 0.00 0.00 0.03 0.12 0.25 0.37 0.44 0.48 0.54 0.58 0.57 0.65 0.65 0.58 0.51 0.43 0.42 0.51 0.60 0.67 0.73 0.71 0.71 0.78 0.76 0.70 0.68 0.62 0.53 0.48 0.47 0.44 0.39 0.33 0.28 0.28 0.30 0.31 0.32 0.33"}, "peaks_in_eV_(and_Mb)": {"r²SCAN, whole hole": "534.3 (0.69), 538.7 (0.77), 540.2 (0.84)", "r²SCAN, half a hole": "534.5 (0.71), 539.9 (0.99), 541.4 (0.92)", "LAK, whole hole": "534.2 (0.67), 538.6 (0.73), 540.1 (0.79)"}, "edge_eV": {"r²SCAN, whole hole": 530.65, "r²SCAN, half a hole": 530.64, "LAK, whole hole": 530.49}, "mean_energy_eV": {"r²SCAN, whole hole": 538.69, "r²SCAN, half a hole": 538.92, "LAK, whole hole": 538.65}}, "absorption_with_the_defect": {"cross-section_in_Mb_at_every_0.5_eV_from_528_eV": {"r²SCAN, whole hole": "0.00 0.00 0.00 0.00 0.00 0.00 0.00 0.02 0.09 0.21 0.32 0.40 0.48 0.56 0.59 0.60 0.71 0.79 0.83 0.83 0.82 0.90 0.98 1.06 1.14 1.01 0.77 0.64 0.59 0.54 0.50 0.50 0.49 0.46 0.44 0.44 0.43 0.41 0.38 0.36 0.36", "r²SCAN, half a hole": "0.00 0.00 0.00 0.00 0.00 0.00 0.01 0.04 0.10 0.20 0.33 0.44 0.51 0.52 0.49 0.53 0.60 0.63 0.61 0.60 0.66 0.72 0.74 0.86 1.05 1.16 1.22 1.17 1.04 0.89 0.80 0.73 0.64 0.58 0.56 0.56 0.54 0.50 0.46 0.44 0.43", "LAK, whole hole": "0.00 0.00 0.00 0.00 0.00 0.00 0.00 0.02 0.09 0.20 0.31 0.39 0.46 0.53 0.59 0.64 0.76 0.79 0.82 0.81 0.81 0.88 0.95 1.00 1.07 0.99 0.76 0.62 0.57 0.53 0.49 0.49 0.49 0.46 0.43 0.42 0.42 0.41 0.38 0.36 0.35"}, "peaks_in_eV_(and_Mb)": {"r²SCAN, whole hole": "540.0 (1.14)", "r²SCAN, half a hole": "534.3 (0.52), 541.0 (1.22)", "LAK, whole hole": "540.1 (1.07)"}, "edge_eV": {"r²SCAN, whole hole": 532.68, "r²SCAN, half a hole": 532.71, "LAK, whole hole": 532.7}, "mean_energy_eV": {"r²SCAN, whole hole": 539.75, "r²SCAN, half a hole": 540.41, "LAK, whole hole": 539.74}}, "change_from_the_perfect_film_eV": {"edge": {"r²SCAN, whole hole": 2.02, "r²SCAN, half a hole": 2.07, "LAK, whole hole": 2.21}, "mean energy": {"r²SCAN, whole hole": 1.06, "r²SCAN, half a hole": 1.49, "LAK, whole hole": 1.09}}, "run_times": ["r²SCAN ground state, with core levels and field gradients, in VASP, 2 runs (168 to 169 atoms): 586 to 1,088 s each on 16 vCPUs (AMD EPYC).", "r²SCAN single point with a core hole, and its absorption at that density, in VASP, 2 runs (168 to 169 atoms): 1,607 to 2,598 s each on 16 vCPUs (AMD EPYC, Intel Xeon).", "r²SCAN single point with half a core hole, and its absorption at that density, in VASP, 2 runs (168 to 169 atoms): 1,768 to 1,873 s each on 16 vCPUs (Intel Xeon).", "LAK single point with a core hole, and its absorption at that density, in VASP, 2 runs (168 to 169 atoms): 2,076 to 2,689 s each on 16 vCPUs (AMD EPYC, Intel Xeon).", "LAK ground state, with core levels and field gradients, in VASP, 2 runs (168 to 169 atoms): 758 to 921 s each on 16 vCPUs (AMD EPYC, Intel Xeon)."]}